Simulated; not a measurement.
{"material": "amorphous Y₂O₃ on InGaP₂", "family": "amorphous insulators on silicon, germanium and other cubic channels", "design": {"channel": "InGaP2", "host": "Y", "guest": null, "share": 0.3, "nitrogen": 0}, "what": "one periodic stack of amorphous Y₂O₃ and InGaP₂(001), with two interfaces", "formula": "Ga24In24Y50O87P40", "method": "A stack is periodic, with two abrupt interfaces on InGaP₂(001), and has no native oxide, interlayer, hydrogen or fixed charge. Both of the channel's faces end in Ga and In. The insulator has just enough extra anions to take the electrons of the faces' cut bonds. The channel is an unstrained, ordered cell of eight atoms, and not a random alloy. The insulator was melted and quenched between the faces by the learned potential PET-MAD, with every mass set to 25 u, under restraints that keep the channel whole, its back bonds free of anions, the anions apart and the film unpolarised. Then r²SCAN relaxed it for up to about eight steps at one k-point, with the channel's inner planes held, and lined up the two sides by the potentials at their atoms. The insulator's edges are medians over 6 cells of the glass alone, which PET-MAD quenched and r²SCAN relaxed. They are from PBE0 with 1/ε∞ of exact exchange, in one snapshot of PET-MAD's zero-point and 300 K vibrations. The channel's edges are HSE06's at r²SCAN's lattice, with the valence edge raised as spin–orbit coupling raises r²SCAN's. The code is our DFT code, but for the channel's lattice and spin–orbit shift and the glass's ε∞, which are VASP's.", "check_against_measurements": {"summary": "This method failed its check, against internal photoemission from one group on 12 channels and photoemission from seven groups on silicon. Between channels, a change in the insulator's conduction edge over the channel's valence edge was 0.68 eV off (root mean square), where 0.5 was allowed and predicting no change gives 0.70. A change of insulator was 0.69 eV off for electrons, against 0.64, and 0.87 for holes, against 0.92. Without silica, both were about twice as far off as predicting no change. Against internal photoemission, the conduction edges of insulators other than silica lay 0.5 eV too low on silicon, on average, and 0.5 eV too high on germanium. Barriers for holes were 0.7 eV too high on average, and Al₂O₃'s and HfO₂'s on silicon 0.9 to 2.3 eV too high. Nine of the alloy channels weren't compared, SiGe among them. The channel's gap, which the barrier for electrons subtracts, is unchecked, as are the density, the permittivity and the bonds.", "properties": {}}, "caveats": ["The potential feels no long-range field, and it sets where the ions near the interface end up, and so the interface's dipole. Melting eight pairs again in r²SCAN moved their mean barriers by up to 0.7 eV, and the standard errors leave that out.", "A stack has a gap if r²SCAN gives it over 0.3 eV at its one k-point. The others are averaged in, and the mean is unsound if they are the majority.", "By our own rule, a cell is partly crystallised if its cations' strongest Bragg peak is over half a perfect crystal's. Glassy ones have 0.15 to 0.4 of it, and some lie between.", "The hybrid's gaps of these glasses can miss those of real films by about 2 eV either way. Silica's is 9.9 eV against a measured 8.9 (Afanas'ev and Stesmans, 2000)."], "this_stack": {"electron_barrier_ev": 1.735, "hole_barrier_ev": 1.988, "r2scan_gap_at_one_k_point_ev": 1.861}, "mean_of_all_stacks": {"electron_barrier_ev": 1.653, "hole_barrier_ev": 2.069, "percent_with_a_gap": 100.0}, "partly_crystallised": false, "strongest_bragg_peak_of_the_cations": 0.271, "mean_atom_of_the_channel_faces": {"bonds_to_insulator_anions": 2.125, "bonds_to_insulator_cations": 0.0, "bonds_along_the_face": 0.0, "share_with_under_four_bonds": 0.062}, "largest_force_left_ev_angstrom": 0.043, "quench_ps": 13.8, "structure_from_learned_potential": {"lattice_angstrom": [[11.355, 0.0, 0.0], [0.0, 11.355, 0.0], [0.0, 0.0, 32.93]], "sites_fractional": [["Ga", 0.976, 0.9886, 0.4346], ["In", 0.2669, 0.2841, 0.4268], ["Ga", 0.9979, 0.5003, 0.4302], ["In", 0.2338, 0.6979, 0.4355], ["Ga", 0.4764, 0.9834, 0.4267], ["In", 0.7921, 0.2731, 0.4354], ["Ga", 0.507, 0.5006, 0.4295], ["In", 0.7376, 0.7509, 0.4442], ["P", 0.1109, 0.3789, 0.3853], ["P", 0.3765, 0.1273, 0.3879], ["P", 0.1127, 0.8616, 0.3961], ["P", 0.3855, 0.6192, 0.386], ["P", 0.627, 0.3672, 0.3924], ["P", 0.8901, 0.1256, 0.3874], ["P", 0.609, 0.8639, 0.3901], ["P", 0.8731, 0.6307, 0.3941], ["Ga", 0.9997, 0.2474, 0.3436], ["In", 0.2399, 0.9914, 0.3471], ["Ga", 0.9958, 0.7485, 0.3481], ["In", 0.2497, 0.5003, 0.3425], ["Ga", 0.504, 0.2486, 0.3461], ["In", 0.7459, 0.9974, 0.3473], ["Ga", 0.4973, 0.7482, 0.3444], ["In", 0.7497, 0.5014, 0.3467], ["P", 0.1144, 0.125, 0.3017], ["P", 0.3856, 0.375, 0.3017], ["P", 0.1144, 0.625, 0.3017], ["P", 0.3856, 0.875, 0.3017], ["P", 0.6144, 0.125, 0.3017], ["P", 0.8856, 0.375, 0.3017], ["P", 0.6144, 0.625, 0.3017], ["P", 0.8856, 0.875, 0.3017], ["Ga", 0.0, 0.0, 0.2586], ["In", 0.25, 0.25, 0.2586], ["Ga", 0.0, 0.5, 0.2586], ["In", 0.25, 0.75, 0.2586], ["Ga", 0.5, 0.0, 0.2586], ["In", 0.75, 0.25, 0.2586], ["Ga", 0.5, 0.5, 0.2586], ["In", 0.75, 0.75, 0.2586], ["P", 0.1144, 0.375, 0.2155], ["P", 0.3856, 0.125, 0.2155], ["P", 0.1144, 0.875, 0.2155], ["P", 0.3856, 0.625, 0.2155], ["P", 0.6144, 0.375, 0.2155], ["P", 0.8856, 0.125, 0.2155], ["P", 0.6144, 0.875, 0.2155], ["P", 0.8856, 0.625, 0.2155], ["Ga", 0.0, 0.25, 0.1724], ["In", 0.25, 0.0, 0.1724], ["Ga", 0.0, 0.75, 0.1724], ["In", 0.25, 0.5, 0.1724], ["Ga", 0.5, 0.25, 0.1724], ["In", 0.75, 0.0, 0.1724], ["Ga", 0.5, 0.75, 0.1724], ["In", 0.75, 0.5, 0.1724], ["P", 0.1144, 0.125, 0.1293], ["P", 0.3856, 0.375, 0.1293], ["P", 0.1144, 0.625, 0.1293], ["P", 0.3856, 0.875, 0.1293], ["P", 0.6144, 0.125, 0.1293], ["P", 0.8856, 0.375, 0.1293], ["P", 0.6144, 0.625, 0.1293], ["P", 0.8856, 0.875, 0.1293], ["Ga", 0.004, 0.9949, 0.0857], ["In", 0.2474, 0.2528, 0.0856], ["Ga", 0.999, 0.503, 0.0836], ["In", 0.2502, 0.7485, 0.0852], ["Ga", 0.5051, 0.9951, 0.0887], ["In", 0.751, 0.2524, 0.0874], ["Ga", 0.4995, 0.5026, 0.088], ["In", 0.7586, 0.7494, 0.0832], ["P", 0.121, 0.3857, 0.0388], ["P", 0.3913, 0.1193, 0.0487], ["P", 0.1258, 0.8799, 0.0395], ["P", 0.3873, 0.6204, 0.0441], ["P", 0.6254, 0.392, 0.0459], ["P", 0.8783, 0.1183, 0.0438], ["P", 0.6217, 0.8844, 0.0414], ["P", 0.8997, 0.6339, 0.035], ["Ga", 0.02, 0.2271, 0.0108], ["In", 0.2977, 0.9744, 0.0015], ["Ga", 0.0444, 0.7493, 0.9887], ["In", 0.276, 0.4997, 0.9915], ["Ga", 0.4964, 0.265, 0.0138], ["In", 0.7062, 0.0491, 0.9966], ["Ga", 0.5061, 0.7455, 0.0036], ["In", 0.7354, 0.5323, 0.9969], ["O", 0.9235, 0.4959, 0.8183], ["O", 0.2183, 0.269, 0.4873], ["O", 0.0661, 0.1859, 0.9616], ["O", 0.413, 0.8488, 0.9744], ["Y", 0.0711, 0.7128, 0.7479], ["Y", 0.4009, 0.2226, 0.9263], ["Y", 0.8867, 0.8241, 0.8174], ["Y", 0.0673, 0.6427, 0.5299], ["O", 0.5824, 0.1261, 0.5467], ["O", 0.8272, 0.1755, 0.4865], ["O", 0.445, 0.0101, 0.7097], ["Y", 0.2729, 0.2067, 0.8349], ["Y", 0.5491, 0.28, 0.5883], ["O", 0.1161, 0.4512, 0.5421], ["O", 0.4522, 0.7881, 0.5562], ["O", 0.3248, 0.6366, 0.4873], ["Y", 0.9915, 0.2947, 0.6581], ["Y", 0.5381, 0.5335, 0.9186], ["O", 0.8175, 0.9663, 0.5528], ["O", 0.9837, 0.851, 0.9494], ["O", 0.9173, 0.9646, 0.8692], ["O", 0.7285, 0.3926, 0.7813], ["O", 0.0656, 0.282, 0.7205], ["O", 0.6997, 0.2199, 0.6277], ["O", 0.8766, 0.7038, 0.7632], ["Y", 0.2176, 0.9527, 0.4975], ["O", 0.2304, 0.8552, 0.8854], ["O", 0.6496, 0.5317, 0.8599], ["O", 0.9473, 0.1058, 0.6393], ["O", 0.7034, 0.8808, 0.8095], ["Y", 0.934, 0.3584, 0.7663], ["O", 0.3418, 0.0488, 0.5317], ["O", 0.7021, 0.9587, 0.706], ["O", 0.5205, 0.7703, 0.703], ["O", 0.8943, 0.3134, 0.8924], ["O", 0.5586, 0.0684, 0.4646], ["Y", 0.7288, 0.5786, 0.7642], ["O", 0.3394, 0.5552, 0.5718], ["O", 0.3503, 0.5282, 0.9355], ["Y", 0.2971, 0.4517, 0.5101], ["O", 0.0651, 0.0591, 0.476], ["O", 0.8436, 0.2954, 0.7081], ["Y", 0.2414, 0.6471, 0.9014], ["O", 0.6085, 0.2276, 0.708], ["O", 0.9459, 0.0142, 0.7299], ["O", 0.1703, 0.0046, 0.692], ["O", 0.2677, 0.3061, 0.8921], ["Y", 0.2551, 0.8769, 0.8143], ["O", 0.4265, 0.0838, 0.8771], ["O", 0.8716, 0.4476, 0.6329], ["O", 0.5861, 0.6126, 0.4603], ["O", 0.8658, 0.7987, 0.6356], ["O", 0.6297, 0.9382, 0.6197], ["Y", 0.4682, 0.9791, 0.58], ["O", 0.0731, 0.8244, 0.8021], ["O", 0.0676, 0.7603, 0.6849], ["O", 0.283, 0.0383, 0.9432], ["Y", 0.9875, 0.9401, 0.6724], ["O", 0.927, 0.3858, 0.4628], ["O", 0.9091, 0.1811, 0.788], ["O", 0.8882, 0.6345, 0.554], ["O", 0.2647, 0.6189, 0.8328], ["O", 0.135, 0.3122, 0.8055], ["Y", 0.8104, 0.8859, 0.9146], ["O", 0.9267, 0.2662, 0.5612], ["Y", 0.1178, 0.4923, 0.824], ["O", 0.5268, 0.4447, 0.6354], ["Y", 0.4407, 0.1857, 0.5024], ["Y", 0.7783, 0.1222, 0.7398], ["Y", 0.5717, 0.8898, 0.7557], ["O", 0.378, 0.5077, 0.7306], ["Y", 0.1103, 0.1105, 0.7463], ["O", 0.5477, 0.3359, 0.9021], ["O", 0.1095, 0.5266, 0.7571], ["O", 0.6765, 0.5556, 0.7013], ["Y", 0.7713, 0.7869, 0.5683], ["Y", 0.2794, 0.1298, 0.6551], ["O", 0.6069, 0.0794, 0.7767], ["Y", 0.4822, 0.5841, 0.6822], ["Y", 0.4793, 0.7531, 0.492], ["O", 0.6624, 0.4304, 0.5623], ["O", 0.5702, 0.6697, 0.7854], ["O", 0.0918, 0.144, 0.8759], ["O", 0.1154, 0.6389, 0.5969], ["Y", 0.4168, 0.8993, 0.908], ["O", 0.8479, 0.9083, 0.455], ["O", 0.3707, 0.8875, 0.4578], ["O", 0.1778, 0.2753, 0.6312], ["Y", 0.1074, 0.9898, 0.915], ["Y", 0.7181, 0.26, 0.9235], ["O", 0.6029, 0.6466, 0.9734], ["O", 0.4199, 0.3367, 0.5432], ["Y", 0.9849, 0.6331, 0.643], ["Y", 0.1985, 0.4558, 0.6036], ["Y", 0.7263, 0.0138, 0.4963], ["O", 0.6732, 0.8084, 0.5035], ["O", 0.7822, 0.0675, 0.9406], ["Y", 0.9062, 0.1533, 0.852], ["O", 0.4577, 0.8747, 0.8187], ["Y", 0.0163, 0.2453, 0.5018], ["Y", 0.8457, 0.4433, 0.5674], ["O", 0.3763, 0.3297, 0.9842], ["O", 0.4441, 0.2742, 0.8073], ["Y", 0.328, 0.8512, 0.6884], ["O", 0.4556, 0.703, 0.8917], ["O", 0.4509, 0.1408, 0.6237], ["O", 0.3223, 0.925, 0.624], ["O", 0.1662, 0.8083, 0.5343], ["Y", 0.0857, 0.3139, 0.9113], ["O", 0.1034, 0.4807, 0.6638], ["O", 0.7428, 0.458, 0.9398], ["O", 0.8146, 0.7229, 0.8717], ["O", 0.7046, 0.1877, 0.8588], ["Y", 0.2851, 0.7479, 0.5905], ["Y", 0.684, 0.7999, 0.6622], ["Y", 0.2101, 0.4094, 0.715], ["O", 0.1578, 0.6521, 0.9678], ["Y", 0.5905, 0.0781, 0.665], ["Y", 0.7028, 0.3763, 0.673], ["O", 0.3001, 0.2307, 0.7129], ["Y", 0.8575, 0.5233, 0.8786], ["O", 0.3438, 0.6837, 0.6513], ["O", 0.5883, 0.183, 0.9748], ["Y", 0.5872, 0.0329, 0.8417], ["Y", 0.6063, 0.7392, 0.8488], ["Y", 0.3809, 0.6328, 0.7796], ["O", 0.0952, 0.5924, 0.4624], ["Y", 0.8269, 0.1216, 0.5896], ["Y", 0.459, 0.1835, 0.7469], ["O", 0.2786, 0.7755, 0.7532], ["O", 0.4054, 0.3897, 0.4546], ["O", 0.0719, 0.512, 0.8904], ["O", 0.6492, 0.6849, 0.609], ["O", 0.2414, 0.0571, 0.7933], ["Y", 0.5341, 0.5612, 0.5811], ["O", 0.6178, 0.9001, 0.8928], ["Y", 0.6096, 0.3467, 0.8314]]}, "structure_after_r2scan": {"lattice_angstrom": [[11.355, 0.0, 0.0], [0.0, 11.355, 0.0], [0.0, 0.0, 32.93]], "sites_fractional": [["Ga", 0.9699, 0.9885, 0.4347], ["In", 0.2616, 0.2791, 0.427], ["Ga", 0.9976, 0.4973, 0.4291], ["In", 0.2332, 0.697, 0.4363], ["Ga", 0.4681, 0.9756, 0.4272], ["In", 0.787, 0.2712, 0.4341], ["Ga", 0.4977, 0.4993, 0.4304], ["In", 0.7285, 0.7446, 0.443], ["P", 0.1104, 0.3773, 0.3841], ["P", 0.3744, 0.1242, 0.3879], ["P", 0.1085, 0.8596, 0.3963], ["P", 0.382, 0.6195, 0.3854], ["P", 0.621, 0.3665, 0.3922], ["P", 0.8884, 0.1259, 0.3866], ["P", 0.6055, 0.8629, 0.3894], ["P", 0.8717, 0.6292, 0.3936], ["Ga", 0.9988, 0.2465, 0.3432], ["In", 0.2375, 0.9887, 0.3478], ["Ga", 0.9943, 0.7472, 0.3483], ["In", 0.2489, 0.4993, 0.3425], ["Ga", 0.502, 0.2469, 0.3464], ["In", 0.7446, 0.9961, 0.3476], ["Ga", 0.4958, 0.7463, 0.3442], ["In", 0.7476, 0.4987, 0.3471], ["P", 0.1144, 0.125, 0.3017], ["P", 0.3856, 0.375, 0.3017], ["P", 0.1144, 0.625, 0.3017], ["P", 0.3856, 0.875, 0.3017], ["P", 0.6144, 0.125, 0.3017], ["P", 0.8856, 0.375, 0.3017], ["P", 0.6144, 0.625, 0.3017], ["P", 0.8856, 0.875, 0.3017], ["Ga", 0.0, 0.0, 0.2586], ["In", 0.25, 0.25, 0.2586], ["Ga", 0.0, 0.5, 0.2586], ["In", 0.25, 0.75, 0.2586], ["Ga", 0.5, 0.0, 0.2586], ["In", 0.75, 0.25, 0.2586], ["Ga", 0.5, 0.5, 0.2586], ["In", 0.75, 0.75, 0.2586], ["P", 0.1144, 0.375, 0.2155], ["P", 0.3856, 0.125, 0.2155], ["P", 0.1144, 0.875, 0.2155], ["P", 0.3856, 0.625, 0.2155], ["P", 0.6144, 0.375, 0.2155], ["P", 0.8856, 0.125, 0.2155], ["P", 0.6144, 0.875, 0.2155], ["P", 0.8856, 0.625, 0.2155], ["Ga", 0.0, 0.25, 0.1724], ["In", 0.25, 0.0, 0.1724], ["Ga", 0.0, 0.75, 0.1724], ["In", 0.25, 0.5, 0.1724], ["Ga", 0.5, 0.25, 0.1724], ["In", 0.75, 0.0, 0.1724], ["Ga", 0.5, 0.75, 0.1724], ["In", 0.75, 0.5, 0.1724], ["P", 0.1144, 0.125, 0.1293], ["P", 0.3856, 0.375, 0.1293], ["P", 0.1144, 0.625, 0.1293], ["P", 0.3856, 0.875, 0.1293], ["P", 0.6144, 0.125, 0.1293], ["P", 0.8856, 0.375, 0.1293], ["P", 0.6144, 0.625, 0.1293], ["P", 0.8856, 0.875, 0.1293], ["Ga", 0.0017, 0.9974, 0.0855], ["In", 0.246, 0.2535, 0.0855], ["Ga", 0.9969, 0.5038, 0.0828], ["In", 0.2477, 0.7503, 0.0851], ["Ga", 0.5043, 0.9961, 0.0882], ["In", 0.7518, 0.252, 0.0871], ["Ga", 0.4977, 0.504, 0.0878], ["In", 0.7561, 0.7504, 0.0828], ["P", 0.1192, 0.3849, 0.0376], ["P", 0.3906, 0.1218, 0.0481], ["P", 0.1208, 0.8813, 0.0392], ["P", 0.3824, 0.6198, 0.0435], ["P", 0.6243, 0.3926, 0.0462], ["P", 0.8778, 0.1195, 0.0418], ["P", 0.6183, 0.8834, 0.0401], ["P", 0.8928, 0.6341, 0.0335], ["Ga", 0.0177, 0.2298, 0.0071], ["In", 0.2974, 0.9715, 0.0025], ["Ga", 0.033, 0.7539, 0.9882], ["In", 0.2688, 0.5, 0.9902], ["Ga", 0.4964, 0.2679, 0.0129], ["In", 0.7055, 0.0491, 0.9955], ["Ga", 0.5001, 0.7445, 0.0026], ["In", 0.7238, 0.5329, 0.9953], ["O", 0.8888, 0.4988, 0.817], ["O", 0.1992, 0.2705, 0.4852], ["O", 0.0552, 0.1913, 0.9566], ["O", 0.4055, 0.8456, 0.973], ["Y", 0.0574, 0.7175, 0.7457], ["Y", 0.3932, 0.2124, 0.9278], ["Y", 0.8668, 0.8324, 0.8136], ["Y", 0.0461, 0.6286, 0.5295], ["O", 0.5683, 0.1333, 0.5501], ["O", 0.818, 0.1717, 0.4849], ["O", 0.4134, 0.0114, 0.7066], ["Y", 0.2585, 0.208, 0.8361], ["Y", 0.5162, 0.2884, 0.5922], ["O", 0.0963, 0.4385, 0.5398], ["O", 0.4379, 0.7777, 0.5579], ["O", 0.3325, 0.6228, 0.4837], ["Y", 0.9708, 0.2861, 0.6596], ["Y", 0.516, 0.5257, 0.918], ["O", 0.7986, 0.9664, 0.5533], ["O", 0.9708, 0.8548, 0.9486], ["O", 0.8879, 0.9635, 0.8652], ["O", 0.7129, 0.3769, 0.781], ["O", 0.0586, 0.2658, 0.7244], ["O", 0.671, 0.225, 0.6292], ["O", 0.8671, 0.7026, 0.7639], ["Y", 0.2044, 0.9455, 0.4963], ["O", 0.2129, 0.8615, 0.8854], ["O", 0.6317, 0.5273, 0.8588], ["O", 0.9176, 0.1059, 0.6365], ["O", 0.6824, 0.8784, 0.8075], ["Y", 0.9181, 0.3493, 0.7667], ["O", 0.3332, 0.0368, 0.5297], ["O", 0.6709, 0.9598, 0.7064], ["O", 0.4989, 0.7705, 0.7038], ["O", 0.8774, 0.3138, 0.8903], ["O", 0.5486, 0.0543, 0.467], ["Y", 0.722, 0.5698, 0.7694], ["O", 0.313, 0.5479, 0.5697], ["O", 0.3261, 0.5271, 0.932], ["Y", 0.2838, 0.4453, 0.5093], ["O", 0.0551, 0.0559, 0.477], ["O", 0.8296, 0.288, 0.7095], ["Y", 0.2164, 0.6541, 0.9013], ["O", 0.5901, 0.2212, 0.7106], ["O", 0.9076, 0.0047, 0.7239], ["O", 0.1433, 0.0033, 0.692], ["O", 0.2603, 0.2932, 0.8952], ["Y", 0.231, 0.887, 0.8141], ["O", 0.4141, 0.0766, 0.8752], ["O", 0.8482, 0.445, 0.6359], ["O", 0.5838, 0.6136, 0.4577], ["O", 0.849, 0.7969, 0.6359], ["O", 0.6088, 0.9395, 0.6203], ["Y", 0.4472, 0.9753, 0.5813], ["O", 0.0488, 0.8729, 0.7899], ["O", 0.0537, 0.7547, 0.6828], ["O", 0.2786, 0.0384, 0.9445], ["Y", 0.9667, 0.9394, 0.6673], ["O", 0.9208, 0.3838, 0.4602], ["O", 0.8998, 0.1652, 0.7866], ["O", 0.8674, 0.6278, 0.554], ["O", 0.2197, 0.6485, 0.83], ["O", 0.1027, 0.3258, 0.8256], ["Y", 0.7972, 0.8824, 0.913], ["O", 0.888, 0.2761, 0.5604], ["Y", 0.0819, 0.5107, 0.8227], ["O", 0.505, 0.4427, 0.6427], ["Y", 0.4349, 0.1791, 0.5045], ["Y", 0.7505, 0.1195, 0.7404], ["Y", 0.5492, 0.8871, 0.7561], ["O", 0.3416, 0.5259, 0.7362], ["Y", 0.0681, 0.0782, 0.7499], ["O", 0.5344, 0.3297, 0.9003], ["O", 0.0691, 0.5167, 0.7553], ["O", 0.6604, 0.5487, 0.7069], ["Y", 0.7558, 0.7851, 0.5689], ["Y", 0.2579, 0.1308, 0.6577], ["O", 0.5782, 0.0752, 0.7778], ["Y", 0.4678, 0.5784, 0.6908], ["Y", 0.4742, 0.7479, 0.4934], ["O", 0.6181, 0.4436, 0.5663], ["O", 0.5587, 0.661, 0.7854], ["O", 0.0788, 0.1313, 0.8743], ["O", 0.0944, 0.6302, 0.596], ["Y", 0.4023, 0.8937, 0.9068], ["O", 0.8406, 0.9049, 0.4526], ["O", 0.3597, 0.8763, 0.4567], ["O", 0.1498, 0.2641, 0.6292], ["Y", 0.0993, 0.9991, 0.9198], ["Y", 0.7063, 0.258, 0.9219], ["O", 0.5893, 0.6427, 0.9707], ["O", 0.3849, 0.3203, 0.5457], ["Y", 0.9655, 0.6254, 0.6432], ["Y", 0.1758, 0.4425, 0.6016], ["Y", 0.7225, 0.0062, 0.4943], ["O", 0.6668, 0.8041, 0.5029], ["O", 0.7716, 0.0646, 0.9376], ["Y", 0.8934, 0.1505, 0.8515], ["O", 0.4297, 0.8544, 0.8146], ["Y", 0.0018, 0.2539, 0.5042], ["Y", 0.8029, 0.4472, 0.5714], ["O", 0.384, 0.3392, 0.9816], ["O", 0.4199, 0.2813, 0.8061], ["Y", 0.3125, 0.8467, 0.6868], ["O", 0.4365, 0.6963, 0.8886], ["O", 0.4241, 0.1347, 0.6232], ["O", 0.2977, 0.9129, 0.6226], ["O", 0.1549, 0.7925, 0.5304], ["Y", 0.0742, 0.3196, 0.9028], ["O", 0.0851, 0.4722, 0.6625], ["O", 0.7257, 0.4565, 0.9382], ["O", 0.7975, 0.7224, 0.8686], ["O", 0.6902, 0.184, 0.8571], ["Y", 0.2625, 0.7406, 0.5888], ["Y", 0.6651, 0.8029, 0.6627], ["Y", 0.1903, 0.4106, 0.7149], ["O", 0.1466, 0.6589, 0.9668], ["Y", 0.5652, 0.0802, 0.6652], ["Y", 0.6822, 0.3725, 0.677], ["O", 0.3058, 0.2553, 0.7056], ["Y", 0.8333, 0.523, 0.8792], ["O", 0.3563, 0.671, 0.6453], ["O", 0.5858, 0.1824, 0.9742], ["Y", 0.5784, 0.0298, 0.8423], ["Y", 0.5924, 0.7324, 0.8485], ["Y", 0.3631, 0.653, 0.7847], ["O", 0.0943, 0.5871, 0.4624], ["Y", 0.7908, 0.1273, 0.5878], ["Y", 0.4299, 0.1786, 0.7477], ["O", 0.2554, 0.781, 0.7518], ["O", 0.402, 0.3823, 0.4554], ["O", 0.049, 0.5217, 0.8893], ["O", 0.6406, 0.687, 0.6104], ["O", 0.2344, 0.0684, 0.79], ["Y", 0.4977, 0.5777, 0.592], ["O", 0.6013, 0.8929, 0.8915], ["Y", 0.5894, 0.3417, 0.8307]]}, "definitions": "The barrier for holes is the channel's valence edge less the insulator's, and that for electrons is the insulator's conduction edge less the channel's. By our own rule, the glass's valence edge passes over one filled level for every 20 anions, which in oxides usually puts it 0.2 to 0.7 eV under the highest, and with nitrogen can put it further. Its conduction edge passes over up to as many empty levels that are spread over fewer than ten atoms.", "run_times": ["r²SCAN and HSE06 on the channel's crystal in our DFT code (8 atoms): 85 s on 16 vCPUs (Intel Xeon).", "melt, quench and vibrations of the glass with PET-MAD, 6 runs (100 atoms): 794 to 1,457 s each on 4 vCPUs (AMD EPYC, Intel Xeon).", "r²SCAN relaxation of the glass in our DFT code, 6 runs (100 atoms): 71 to 793 s each on 16 vCPUs (AMD EPYC, Intel Xeon).", "levels of the glass in our DFT code, once with HSE06 and twice with dielectric-dependent PBE0, 6 runs (100 atoms): 268 to 374 s each on 16 vCPUs (AMD EPYC, Intel Xeon).", "melt and quench of the insulator on the channel with PET-MAD, 10 runs (225 atoms): 661 to 2,100 s each on 16 vCPUs (AMD EPYC, Intel Xeon).", "r²SCAN relaxation of the stack in our DFT code, 10 runs (225 atoms): 204 to 579 s each on 16 vCPUs (AMD EPYC, Intel Xeon)."]}